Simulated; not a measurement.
{"formula": "In5As3S3", "space_group": "Pmm2", "property": "effective masses", "method": {"name": "r²SCAN+rVV10 without spin–orbit coupling or phonons, as the bare bands' conductivity masses, averaged over each edge's carriers at 300 K", "program": "The DFT code and BoltzTraP2 26.3.1", "known_error": "In our tests against HSE06 with spin–orbit coupling, r²SCAN's mean masses were 8% off for the electrons of 12 semiconductors and 13% off for the holes of nine, which were mostly too light."}, "notes": ["A carrier's mass is the harmonic mean over directions.", "The distance to the next band is the least at one k-point, among the states within 0.1 eV of the edge.", "Spin–orbit coupling on its heavy atoms can change the masses markedly.", "Values are capped at 50 mₑ. A heavier mass is only rough, and the interpolation's noise can make it far too light.", "Coordinates of k are in the reciprocal axes of the conventional cell."], "caution": "The crystal's structure or ground state is in some doubt; see the notes after the results.", "values": {"electron_mass_mₑ": 0.11, "electron_masses_by_direction_mₑ": {"along a": 0.091, "along c": 0.13, "along b": 0.14}, "electron_density_of_states_mass_mₑ": 0.11, "effective_density_of_conduction_states_at_300_K_per_cm3": 9e+17, "conduction_bottom_at": "Γ", "distance_to_the_next_conduction_band_eV": 1.33, "hole_mass_mₑ": 0.29, "hole_masses_by_direction_mₑ": {"along a": 0.11, "along c": 0.74, "along b": "over 50"}, "hole_density_of_states_mass_mₑ": 0.93, "effective_density_of_valence_states_at_300_K_per_cm3": 2.3e+19, "valence_top_at": "zone-boundary point k = (0, 0.5, 0)", "distance_to_the_next_valence_band_eV": 0.18}, "structure": {"cell": {"a": 4.167, "b": 12.451, "c": 5.933}, "sites": [["In", "1a", 0, 0, 0], ["In", "2g", 0, 0.3485, 0.0274], ["In", "2h", 0.5, 0.1768, 0.5052], ["As", "1c", 0.5, 0, 0.2634], ["As", "2g", 0, 0.1779, 0.7669], ["S", "1b", 0, 0.5, 0.7775], ["S", "2h", 0.5, 0.3461, 0.2776]], "relaxed_in": "r²SCAN+rVV10", "starting_structure": "a calculated one, made by putting other elements into a structure from the Materials Project or the Crystallography Open Database and relaxing it with the learned potential PET-OMat"}, "ground_state": {"method": "r²SCAN+rVV10", "program": "dft", "energy_above_hull_meV_per_atom": 55, "magnetic_order": "none"}, "notes_on_the_results": {"notes": ["The valence band comes within 0.02 eV of its top at Γ too.", "Holes, whose edge lies at the zone-boundary point k = (0, 0.5, 0): 0.11 mₑ along a, 0.74 along c and 130 along b, with a harmonic mean of 0.29. Their band comes within 0.02 eV of that edge at Γ, where the gap counts as direct. Their density-of-states mass, with all bands and valleys, is 0.93 mₑ. At the edge's own wavevector, the next band lies 0.26 eV lower. Among the states within 0.1 eV of the edge, that vertical distance falls to about 0.18 eV.", "The remaining notes are on the crystal's structure and ground state.", "At its size, the gap in r²SCAN+rVV10 is typically 20 to 40% too narrow, by our tests, and can be under half the real one."]}, "run_times": {"this_property": ["r²SCAN+rVV10 single point with band energies, 6 runs (11 atoms, 72 k-points): from 10 s (bands at 42 k-points) to 38 s (bands at 320 k-points) on 16 vCPUs (AMD EPYC), summing to 2.1 min.", "r²SCAN+rVV10 single point with band energies (11 atoms, 72 k-points, bands at 1 k-point): 14 s on 4 vCPUs (AMD EPYC).", "BoltzTraP2, band interpolation and Boltzmann transport (11 atoms, 5 bands, 413 irreducible k-points): 11 s on 4 vCPUs (AMD EPYC).", "Together these used 35 vCPU-minutes."]}}